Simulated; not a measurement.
{"formula": "TlCuSbSe3", "space_group": "P2_1/m", "property": "relaxed structure and formation energy", "method": {"name": "r²SCAN+rVV10", "program": "our DFT code"}, "notes": ["A learned potential took the relaxation's first steps, and DFT finished it. No distortion of lower symmetry was looked for, except any that an order of spins or orbitals brings, so the crystal may be unstable against one.", "The values with spin–orbit coupling rest on a further run, with no atom moved. All the others leave it out. In our tests on six compounds, our DFT code and VASP differed by 0.01 eV per atom on average in the coupling's effect on the formation energy.", "The hull is built from a list of measured and predicted phases of these elements, in the same method. Most of those were relaxed by a learned potential and then loosely by DFT, which in a few left the potential's cell as it was.", "In our tests the cohesive energies of 22 transition metals missed by 0.4 eV per atom on average, and a compound carries its elements' errors in proportion.", "Without spin–orbit coupling, which lowers free atoms of Tl, Pb, Bi and Po, the cohesive energy is too high.", "The states at the Fermi level are averaged over about 0.1 eV.", "A label such as Se1 counts that element's sites, in the structure's order.", "The formation energy is relative to hcp Tl, fcc Cu, rhombohedral Sb and trigonal Se.", "Our list of phases has no other structure of this formula, so none was compared."], "structure": {"cell": {"a": 9.004, "b": 3.949, "c": 9.072, "beta": 107.05}, "sites": [["Tl", "2e", 0.1905, 0.25, 0.2326], ["Cu", "2e", 0.0716, 0.25, 0.5718], ["Sb", "2e", 0.669, 0.25, 0.1449], ["Se", "2e", 0.1127, 0.25, 0.8579], ["Se", "2e", 0.5448, 0.25, 0.823], ["Se", "2e", 0.7872, 0.25, 0.4693]], "relaxed_in": "r²SCAN+rVV10", "before_relaxation": {"source": "a calculated one from the Alexandria database", "space_group": "P2_1/m", "cell": {"a": 9.205, "b": 4.015, "c": 9.303, "beta": 107.56}, "sites": [["Tl", "2e", 0.1874, 0.25, 0.2283], ["Cu", "2e", 0.073, 0.25, 0.5728], ["Sb", "2e", 0.6678, 0.25, 0.1475], ["Se", "2e", 0.116, 0.25, 0.8535], ["Se", "2e", 0.5477, 0.25, 0.8321], ["Se", "2e", 0.792, 0.25, 0.4737]]}}, "values": {"formation_energy_eV_per_atom": -0.295, "energy_above_hull_meV_per_atom": 28, "cohesive_energy_eV_per_atom": 3.19, "band_gap_eV": 0.0, "states_at_fermi_level_per_eV_per_atom": 0.4, "unenhanced_sommerfeld_coefficient_mJ_per_K2_per_mol_of_atoms": 0.94, "density_g_per_cm3": 6.75, "volume_Å3_per_atom": 25.7, "magnetic_order": "none", "formation_energy_with_spin_orbit_eV_per_atom": -0.269, "band_gap_with_spin_orbit_eV": 0.0, "states_at_fermi_level_with_spin_orbit_per_eV_per_atom": 0.4, "dimensions_of_bonding": 3, "is_polar": false, "nearest_neighbours_Å": {"Cu–Se": 2.44, "Sb–Se": 2.79, "Tl–Se": 3.25}, "neighbours": {"Tl": "7 Se at 3.25 to 3.31 Å and 1 Cu at 3.54 Å", "Cu": "4 Se (2 at 2.44, 1 at 2.45 and 1 at 2.51 Å), 2 Cu at 2.50 Å, 2 Sb at 3.53 Å and 1 Tl at 3.54 Å [CuSe₄ tetrahedron, angles 102 to 118°]", "Sb": "6 Se at 2.79 to 2.83 Å [SbSe₆ octahedron]", "Se1": "1 Cu at 2.51 Å, 2 Sb at 2.79 Å and 3 Tl (1 at 3.26 and 2 at 3.27 Å)", "Se2": "3 Sb (1 at 2.80 and 2 at 2.83 Å) and 2 Tl at 3.25 Å", "Se3": "3 Cu (2 at 2.44 and 1 at 2.45 Å), 1 Sb at 2.82 Å and 2 Tl at 3.31 Å"}, "shortest_distances_of_other_pairs_Å": {"Sb–Sb": 3.92, "Tl–Tl": 3.95}, "lowest_mixture_of_other_formulas": [{"formula": "TlSbSe2", "space_group": "P2_1/m", "share_of_atoms": 0.667, "formation_energy_eV_per_atom": -0.389, "structure_is_from": "the Materials Project"}, {"formula": "CuSe", "space_group": "P-3m1", "share_of_atoms": 0.333, "formation_energy_eV_per_atom": -0.189, "structure_is_from": "our own calculations"}], "energy_above_that_mixture_meV_per_atom": 28}, "notes_on_the_results": {"notes": ["Through its 7 Se, Tl shares faces with 2 Tl, edges with 2 Tl, 3 Cu and 4 Sb, and corners with 3 Cu and 6 Sb. Through its 4 Se, Cu shares edges with 3 Tl, 2 Cu and 2 Sb, and corners with 3 Tl, 2 Cu (Cu–Se–Cu 108°) and 1 Sb. Through its 6 Se, Sb shares edges with 4 Tl, 2 Cu and 4 Sb, and corners with 6 Tl and 1 Cu.", "No lower state came from starting with parallel or opposed spins."], "on_the_method": {"known_error": "On compounds with a large volume per atom in our tests, it missed measured formation enthalpies by 0.06 eV per atom and volumes by 1.7% on average. Its competing phases and elements may have used any of our builds. Put on one zero, their energies agreed within 0.13 meV per atom in nine of ten, but about one magnetic run in fifty ended in another state."}}, "run_times": {"relaxation_and_ground_state": ["The learned potential PET-MAD, first guess at the structure, which DFT may not use (12 atoms): 16 s on 4 vCPUs (AMD EPYC).", "Our DFT code, r²SCAN+rVV10 single point, 3 runs (12 atoms): from 22 s (100 k-points, light settings) to 38 s (36 k-points, spin-polarised) on 4 vCPUs (Intel Xeon), summing to 83 s.", "Our DFT code, r²SCAN+rVV10 single point, 10 runs (light settings): from 8 s (12 atoms, 120 k-points) to 40 s (24 atoms, 60 k-points, spin-polarised) on 16 vCPUs, summing to 3.1 min.", "Our DFT code, r²SCAN+rVV10 relaxation, 2 runs (12 atoms): 44 s (320 k-points, 3 steps) and 46 s (120 k-points, 10 steps) on 16 vCPUs (Intel Xeon).", "Our DFT code, r²SCAN+rVV10 single point with band energies (12 atoms, 150 k-points, bands at 214 k-points): 49 s on 16 vCPUs (Intel Xeon).", "Our DFT code, r²SCAN+rVV10 single point with density of states (12 atoms, 72 k-points, 576-point k-mesh for the density of states): 24 s on 16 vCPUs (Intel Xeon).", "Our DFT code, r²SCAN+rVV10+SOC single point with density of states (12 atoms, 72 k-points, 576-point k-mesh for the density of states): 84 s on 16 vCPUs (Intel Xeon).", "Together these used 2.0 vCPU-hours."]}}